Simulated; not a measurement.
{"formula": "Zr3Ti3NiSb2", "space_group": "P-62m", "property": "magnetic ground state among collinear orders", "method": {"name": "r²SCAN", "program": "dft", "known_error": "On metals with no moment on V to Ni or in an f shell in our tests, it told rightly whether a magnet has a net moment or is an antiferromagnet in 4 of 7, gave moments to 7 of 18 that have no magnetic order, and made weak magnets' moments several times too large. Its competing phases and elements may have used any of our builds. Put on one zero, their energies agreed within 0.13 meV per atom in nine of ten, but about one magnetic run in fifty ended in another state."}, "notes": ["The moments are spins alone, and a site's is that within a sphere whose radius is about 0.4 of its atom's shortest bond.", "The values with spin–orbit coupling rest on a further run, with no atom moved and the spins started along c. All the others leave it out."], "caution": "Some of these results are doubtful; see the notes after them.", "values": {"magnetic_order": "antiferromagnetic", "kind_of_order_is_decided_in_this_method": true, "net_moment_μB_per_formula_unit": 0.0, "site_moments_μB": {"Ti": [0.57, -0.57, 0.46, -0.46]}, "with_spin_orbit": {"sizes_of_spin_moments_μB": {"Ti": {"from": 0.45, "to": 0.57}}}, "without_it_on_the_same_k_points": {"sizes_of_spin_moments_μB": {"Ti": {"from": 0.45, "to": 0.57}}}, "list_of_orders": [{"order": "the ground state's order (spins opposed in 2/3 of the Ti–Ti pairs at 2.94 Å and all at 3.68 Å)", "energy_meV_per_magnetic_atom": -7.5}, {"order": "spins opposed in none of the Ti–Ti pairs at 2.94 Å and all at 3.68 Å (0.3 μB on Ti)", "energy_meV_per_magnetic_atom": -5.9}, {"order": "no moments", "energy_meV_per_magnetic_atom": 0}]}, "structure": {"cell": {"a": 7.388, "c": 3.713}, "sites": [["Zr", "3f", 0.3906, 0, 0], ["Ti", "3g", 0.771, 0, 0.5], ["Ni", "1a", 0, 0, 0], ["Sb", "2d", "1/3", "2/3", 0.5]], "relaxed_in": "r²SCAN", "starting_structure": "a calculated one from the Open Quantum Materials Database"}, "ground_state": {"method": "r²SCAN", "program": "dft", "energy_above_hull_meV_per_atom": 0}, "notes_on_the_results": {"notes": ["By their coarse meshes of k-points, the list's energies can be several meV off.", "Spins are opposed in 2/3 of the Ti–Ti pairs at 2.93 Å and in all at 3.71 Å. Only some starts reach its moments, and DFT often gives such a metal moments that the real one lacks, so this one's may not be real.", "This is the lowest state found from nine collinear starts. The list's distances and energies, per Ti, are from rougher runs with fewer k-points, on the structure relaxed from parallel spins. With the two compared states relaxed and with the full k-points, this state lies 10.1 meV per Ti below the state without moments.", "In its magnetic order, a distortion shifts atoms by up to 0.01 Å, which is averaged out in the structure that is given."]}}